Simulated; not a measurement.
{"formula": "CaScAl4", "space_group": "F-43m", "property": "relaxed structure and formation energy", "method": {"name": "r²SCAN", "program": "dft", "known_error": "On alloys and other crystals with few anions or none in our tests, it missed measured formation enthalpies by 0.05 eV per atom and volumes by 1.5% on average. Its competing phases and elements may have used any of our builds. Put on one zero, their energies agreed within 0.13 meV per atom in nine of ten, but about one magnetic run in fifty ended in another state."}, "notes": ["A learned potential took the relaxation's first steps, and DFT finished it. No distortion of lower symmetry was looked for, except any that an order of spins or orbitals brings, so the crystal may be unstable against one.", "The hull is built from a list of measured and predicted phases of these elements, in the same method. Most of those were relaxed by a learned potential and then loosely by DFT, which in a few left the potential's cell as it was.", "In our tests the cohesive energies of 22 transition metals missed by 0.4 eV per atom on average, and a compound carries its elements' errors in proportion.", "The states at the Fermi level are averaged over about 0.1 eV.", "The formation energy is relative to fcc Ca, hcp Sc (ferromagnetic in r²SCAN, unlike the real metal; the moments lower that metal by about 40 meV per Sc atom) and fcc Al.", "Our list of phases has no other structure of this formula, so none was compared."], "values": {"formation_energy_eV_per_atom": -0.402, "energy_above_hull_meV_per_atom": 45, "cohesive_energy_eV_per_atom": 3.81, "band_gap_eV": 0.0, "states_at_fermi_level_per_eV_per_atom": 0.54, "unenhanced_sommerfeld_coefficient_mJ_per_K2_per_mol_of_atoms": 1.28, "density_g_per_cm3": 2.74, "volume_Å3_per_atom": 19.48, "magnetic_order": "none", "dimensions_of_bonding": 3, "is_polar": false, "nearest_neighbours_Å": {"Al–Al": 2.73, "Ca–Al": 3.22, "Sc–Al": 3.22}, "neighbours": {"Ca": "12 Al at 3.22 Å and 4 Sc at 3.36 Å", "Sc": "12 Al at 3.22 Å and 4 Ca at 3.36 Å", "Al": "6 Al (3 at 2.73 and 3 at 2.75 Å), 3 Sc at 3.22 Å and 3 Ca at 3.22 Å [icosahedron]"}, "lowest_mixture_of_other_formulas": [{"formula": "CaAl2", "space_group": "Fd-3m", "share_of_atoms": 0.5, "formation_energy_eV_per_atom": -0.363, "structure_is_from": "the Materials Project"}, {"formula": "ScAl2", "space_group": "Fd-3m", "share_of_atoms": 0.5, "formation_energy_eV_per_atom": -0.53, "structure_is_from": "the Materials Project"}], "energy_above_that_mixture_meV_per_atom": 45}, "structure": {"cell": {"a": 7.761}, "sites": [["Ca", "4a", 0, 0, 0], ["Sc", "4c", 0.25, 0.25, 0.25], ["Al", "16e", 0.6246, 0.6246, 0.6246]], "relaxed_in": "r²SCAN", "before_relaxation": {"source": "a calculated one from the Alexandria database", "space_group": "F-43m", "cell": {"a": 7.785}, "sites": [["Ca", "4a", 0, 0, 0], ["Sc", "4c", 0.25, 0.25, 0.25], ["Al", "16e", 0.6246, 0.6246, 0.6246]]}}, "notes_on_the_results": {"notes": ["No lower state came from starting with parallel or opposed spins. The first, coarse run had moments, which died in the relaxation."]}, "run_times": {"relaxation_and_ground_state": ["The learned potential PET-MAD, first guess at the structure, which DFT may not use (6 atoms): 11 s on 4 vCPUs (Intel Xeon).", "r²SCAN single point, 8 runs: from 4 s (6 atoms, 7×7×7 k-mesh, light settings) to 17 s (12 atoms, 216 k-points, spin-polarised, light settings) on 4 vCPUs (AMD EPYC), summing to 51 s.", "r²SCAN single point (12 atoms, 256 k-points, spin-polarised, light settings): 7 s on 16 vCPUs (AMD EPYC).", "r²SCAN relaxation, 2 runs (6 atoms, 7×7×7 k-mesh, spin-polarised, 4 steps): 16 to 19 s each on 4 vCPUs (AMD EPYC).", "r²SCAN single point with band energies (6 atoms, 7×7×7 k-mesh, bands at 72 k-points): 10 s on 4 vCPUs (AMD EPYC).", "Together these used 9.0 vCPU-minutes."]}}